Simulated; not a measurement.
{"material": "amorphous Hf₆₅Zr₃₅ oxynitride with 39% N", "nominal_atomic_percent": {"Hf": 24.31, "N": 24.41, "O": 38.18, "Zr": 13.09}, "how_its_cells_were_made": "The learned potential PET-MAD-S 1.6 cooled 6 melts of about 98 atoms (starting temperature 4400 to 4500 K) at 98 to 290 K/ps, with its pressure corrected to DFT's, to 45% of their starting temperature, and then to 300 K in a few ps. VASP, in r²SCAN+rVV10 without spin, then relaxed each glass's atoms and volume at 0 K. Springs kept the hot anions from pairing. So fast a quench leaves more disorder than a real glass has, and the composition may really crystallise or unmix.", "cell": "Number 1 of 6. One cell's values scatter about the glass's.", "atoms_in_the_cell": {"Hf": 24, "N": 24, "O": 38, "Zr": 13}, "structure": {"method": "A learned potential's quench, last relaxed in r²SCAN+rVV10 by our DFT code.", "cubic_cell_side_angstrom": 10.85, "positions_angstrom": {"Hf": [[7.69, 0.47, 0.89], [6.0, 8.54, 0.25], [10.27, 2.41, 7.2], [6.3, 5.5, 2.66], [9.32, 5.4, 8.07], [3.24, 9.61, 5.8], [1.57, 1.45, 1.64], [3.58, 7.5, 3.34], [7.99, 0.07, 8.38], [7.08, 5.6, 10.4], [8.11, 2.84, 2.61], [8.9, 7.53, 4.98], [3.28, 9.78, 1.19], [1.38, 5.57, 9.1], [10.16, 3.59, 0.02], [8.15, 10.74, 4.82], [0.9, 6.97, 1.27], [9.68, 8.28, 9.38], [4.93, 0.47, 8.97], [5.16, 0.38, 3.21], [8.62, 7.82, 1.97], [5.46, 2.74, 0.42], [0.11, 0.45, 9.91], [3.36, 4.31, 3.14]], "N": [[6.22, 1.72, 2.01], [0.21, 3.97, 8.56], [4.61, 5.88, 4.07], [5.95, 3.95, 6.62], [8.64, 3.76, 7.01], [7.89, 6.32, 3.72], [6.6, 1.23, 10.12], [3.03, 4.49, 9.58], [0.87, 2.27, 10.72], [0.43, 9.49, 8.94], [1.67, 3.08, 2.99], [6.41, 1.2, 7.53], [0.87, 1.14, 8.06], [4.53, 4.45, 1.46], [3.58, 3.38, 5.05], [0.57, 0.42, 2.98], [2.23, 7.27, 10.36], [1.48, 10.54, 5.36], [6.96, 6.83, 1.17], [9.33, 0.53, 6.38], [7.72, 9.29, 1.01], [8.06, 6.85, 9.06], [1.79, 10.55, 0.08], [10.81, 6.86, 8.11]], "O": [[10.56, 7.4, 2.91], [2.01, 8.57, 7.18], [4.22, 9.6, 10.23], [7.21, 4.18, 1.21], [1.95, 8.64, 2.27], [0.44, 5.32, 0.16], [5.36, 10.03, 1.61], [0.54, 2.85, 5.49], [8.39, 0.84, 3.05], [10.59, 5.76, 5.18], [10.61, 8.52, 5.61], [4.39, 9.23, 4.02], [9.04, 3.37, 4.38], [10.01, 7.7, 0.46], [9.1, 10.42, 10.1], [5.4, 6.78, 9.88], [8.17, 6.38, 6.51], [9.01, 1.82, 8.79], [3.81, 1.87, 7.79], [2.47, 5.68, 7.02], [4.3, 7.69, 1.42], [9.02, 2.02, 0.79], [3.92, 10.02, 7.68], [9.06, 9.21, 3.66], [9.9, 4.05, 2.07], [2.19, 5.92, 2.57], [6.47, 9.46, 8.94], [8.82, 9.14, 7.77], [2.26, 7.9, 4.81], [3.35, 0.7, 2.33], [6.35, 0.8, 4.82], [6.64, 3.82, 3.77], [3.88, 1.74, 10.37], [3.84, 0.69, 5.02], [7.44, 8.87, 5.67], [5.29, 6.95, 6.83], [8.61, 4.36, 9.73], [5.95, 4.03, 9.67]], "Zr": [[4.33, 5.23, 6.12], [0.52, 9.4, 3.72], [7.16, 2.99, 8.36], [2.43, 9.03, 9.17], [6.87, 7.88, 7.55], [7.63, 4.59, 5.42], [10.81, 4.16, 3.88], [1.06, 6.93, 6.29], [3.88, 5.87, 10.82], [0.15, 10.15, 6.96], [2.31, 2.59, 9.11], [1.97, 1.69, 4.65], [5.03, 2.06, 6.11]]}}, "density": {"method": "The volume that VASP's r²SCAN+rVV10 gave after the learned potential's quench.", "known_error": "It was 4% from the measured density (root mean square) in 45 oxide glasses and dense films.", "g_per_cm3": 8.34}, "thermal_conductivity": {"method": "Calculated by the harmonic theory of Allen and Feldman, in r²SCAN+rVV10 without spin, by our plane-wave PAW DFT code. That relaxed the cell's atoms again at its volume, to 0.003 eV/Å, and found its force constants by perturbation theory, at 500 eV and Γ. They were interpolated to 4×4×4 wavevectors, with the long-ranged forces of the Born charges. A mode's diffusivity sums its couplings to the others by the heat flux, and we gave that sum's delta function a Gaussian's standard deviation of 1.1 meV, which is four spacings of the lower half of the modes. The modes have Bose–Einstein statistics, and the structure is frozen at every temperature. Anharmonicity, the long free paths of sound waves, any electrons' heat and a film's interfaces are left out.", "known_error": "It usually reads low, and it failed its check on films. For about 55 bulk oxide glasses at room temperature, it gave a median 0.8 of the measured value, and 0.65 to 1.1 for eight in ten. About a quarter of those were measured as diffusivities, which we multiplied by our own heat capacities. For 19 oxide and nitride films the median was 0.8 too, but that range was 0.5 to 1.6, and it predicted the changes between one laboratory's films no better than assuming none. In–Zn and In–Ga–Zn oxides read 0.45 to 0.75, and no oxide of Hf or Zr could be checked. Other temperatures are nearly unchecked, and the cold values can be much lower still, as Si₃N₄'s was at 100 K.", "at_300_k_w_per_m_k": 0.846, "along_x_y_and_z_at_300_k_w_per_m_k": [0.804, 0.866, 0.867], "by_temperature_w_per_m_k": {"100 K": 0.424, "150 K": 0.583, "200 K": 0.7, "250 K": 0.785, "300 K": 0.846, "400 K": 0.921, "500 K": 0.962, "600 K": 0.987}}, "dielectric_response": {"method": "Perturbation theory in r²SCAN+rVV10 by our DFT code, on a shifted 2×2×2 mesh, with the ions' part from the harmonic modes at Γ. One soft mode can dominate that part in a cell.", "known_error": "These weren't themselves checked against measurements. In 356 oxide cells both constants were a median 2% above those of a method in VASP, whose static constant erred by about 25% against measured oxides. That one was 1.6 to 1.8 times too high for five of nine films with much La or Zr, and only 0.4 to 0.6 of the four highest measured constants, those of Nb₂O₅, SrTa₂O₆, LaLuO₃ and a bismuth borate.", "electronic_dielectric_constant": 5.87, "static_dielectric_constant": 26.6, "mean_born_charges_e": {"Hf": 4.89, "N": -3.38, "O": -2.7, "Zr": 5.11}}, "notes_on_the_results": {"remarks": ["2 of the 6 melts showed Bragg peaks at first, and ended amorphous only when cooled again, faster."]}, "run_times": ["r²SCAN+rVV10 relaxation, perturbation theory with a field and Allen–Feldman sums in our DFT code (99 atoms): 752 s on 16 vCPUs (AMD EPYC)."]}